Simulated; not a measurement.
{"formula": "CsLuS2", "space_group": "R-3m", "property": "relaxed structure and formation energy", "method": {"name": "r²SCAN+rVV10", "program": "dft", "known_error": "On compounds with a large volume per atom in our tests, it missed measured formation enthalpies by 0.06 eV per atom and volumes by 1.7% on average. Its competing phases and elements may have used any of our builds. Put on one zero, their energies agreed within 0.13 meV per atom in nine of ten, but about one magnetic run in fifty ended in another state."}, "notes": ["A learned potential took the relaxation's first steps, and DFT finished it. No distortion of lower symmetry was looked for, except any that an order of spins or orbitals brings, so the crystal may be unstable against one.", "The hull is built from a list of measured and predicted phases of these elements, in the same method. Most of those were relaxed by a learned potential and then loosely by DFT, which in a few left the potential's cell as it was.", "The formation energy is relative to bcc Cs, hcp Lu (ferromagnetic in r²SCAN+rVV10, unlike the real metal; the moments lower that metal by about 25 meV per Lu atom) and orthorhombic S₈.", "The gap in r²SCAN+rVV10 is typically 20 to 30% too narrow, by our tests."], "structure": {"cell": {"a": 3.97, "c": 23.994}, "sites": [["Cs", "3a", 0, 0, 0], ["Lu", "3b", 0, 0, 0.5], ["S", "6c", 0, 0, 0.2267]], "relaxed_in": "r²SCAN+rVV10", "before_relaxation": {"source": "a calculated one from the Materials Project", "space_group": "R-3m", "cell": {"a": 3.988, "c": 24.135}, "sites": [["Cs", "3a", 0, 0, 0], ["Lu", "3b", 0, 0, 0.5], ["S", "6c", 0, 0, 0.2259]]}}, "values": {"formation_energy_eV_per_atom": -2.121, "energy_above_hull_meV_per_atom": 0, "cohesive_energy_eV_per_atom": 5.0, "band_gap_eV": 2.33, "gap_is_direct": false, "least_direct_gap_eV": 3.07, "density_g_per_cm3": 5.66, "volume_Å3_per_atom": 27.29, "magnetic_order": "none", "dimensions_of_bonding": 3, "is_polar": false, "nearest_neighbours_Å": {"Lu–S": 2.71, "Cs–S": 3.44}, "neighbours": {"Cs": "6 S at 3.44 Å", "Lu": "6 S at 2.71 Å [LuS₆ octahedron, angles 86 to 94°]", "S": "3 Lu at 2.71 Å and 3 Cs at 3.44 Å"}, "shortest_distances_of_other_pairs_Å": {"Cs–Cs": 3.97, "Lu–Lu": 3.97}, "lowest_mixture_of_other_formulas": [{"formula": "CsLu3S5", "space_group": "Pnma", "share_of_atoms": 0.643, "formation_energy_eV_per_atom": -2.279, "structure_is_by_analogy": true}, {"formula": "Cs5LuS4", "space_group": "P2_1/c", "share_of_atoms": 0.357, "formation_energy_eV_per_atom": -1.599, "structure_is_by_analogy": true}], "energy_above_that_mixture_meV_per_atom": -85}, "notes_on_the_results": {"notes": ["Through its 6 S, Lu shares edges with 6 Lu. That count leaves out Cs.", "Another structure of this formula, one from the Materials Project in space group P6_3/mmc, lies 3 meV per atom below the crystal, which counts as a tie, and has nearly the same volume.", "The relaxed crystal is itself among the listed phases, one from the Materials Project, and the Materials Project or the COD lists a sample in its space group.", "No moments survive from a start with parallel spins.", "The band gap is indirect, from Γ to the zone-boundary point k = (0, 0.5, 1). The least direct gap lies at the zone-boundary point k = (0, 0.5, 1). Here k is in the reciprocal axes of the conventional cell."]}, "run_times": {"relaxation_and_ground_state": ["r²SCAN+rVV10 single point, 2 runs (4 atoms): 7 s (100 k-points, spin-polarised) and 8 s (432 k-points) on 4 vCPUs (AMD EPYC).", "r²SCAN+rVV10 relaxation (4 atoms, 100 k-points, 5 steps): 8 s on 4 vCPUs (AMD EPYC).", "r²SCAN+rVV10 single point with band energies, 2 runs (4 atoms, 100 k-points): 5 s (bands at 13 k-points) and 6 s (bands at 60 k-points) on 4 vCPUs (AMD EPYC).", "Together these used 2.3 vCPU-minutes."]}}